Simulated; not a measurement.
{"formula": "Y8RhCu2", "space_group": "C2/m", "property": "orbital make-up of the electronic states", "method": {"name": "r²SCAN, with Löwdin's projections of the states", "program": "our DFT code", "known_error": "In our tests on 61 crystals, our DFT code and VASP agreed within 0.05 eV on a centre and 1 point on a share nine times in ten, but another choice of orbitals often changes a share by 10 to 60% of itself, and typically moves a centre by 0.1 eV, or by 0.3 for an early metal's d and 0.7 for a metal's p."}, "notes": ["Our DFT code projects the states on free atoms' orbitals, made orthogonal by Löwdin's method, and our own script averages over energy, so counts and shares are approximate.", "A shell's centre is the mean energy of the middle 80% of its filled states, over all its element's atoms, and its marks are the means around their 10% and 90% points. Its count includes its share of the bonds, so a formally empty shell has one too.", "Energies are from the Fermi level, and states are counted down to −12 eV, or −17 for Y 4d. A shell may have gaps between its marks, so its centre is a mean and needn't be a level. Weight in a distant band can pull a mark far out, and the centre too.", "Densities of states are of both spins, and are converged to about 5%, except beside narrow peaks and in dips. Those at the Fermi level are averaged over about 0.1 eV, so beside a steep edge they take in its tail.", "The rest of the states lies in shells that aren't named, such as most elements' outer s, or in no orbital, as between the atoms. Most metals' empty p shells aren't projected on, so their neighbours' counts and shares take in part of that weight.", "The d shell of Y is wide enough to take in part of the neighbours' states, so its weight in the filled states and at the Fermi level can be too high."], "caution": "The crystal's structure or ground state is in some doubt; see the notes after the results.", "values": {"filled_shells": {"Y 4d": {"electrons_per_atom": 2.1, "centre_eV": -1.39, "lower_mark_eV": -3.2, "upper_mark_eV": -0.3}, "Rh 4d": {"electrons_per_atom": 8.4, "centre_eV": -2.62, "lower_mark_eV": -2.9, "upper_mark_eV": -2.0}, "Cu 3d": {"electrons_per_atom": 9.6, "centre_eV": -3.23, "lower_mark_eV": -3.4, "upper_mark_eV": -3.0}}, "states_at_the_fermi_level_per_eV_per_atom": 0.69, "mean_states_per_eV_per_atom_in_ranges_from_the_fermi_level": {"−1.5 to 0 eV": 0.8, "−0.3 to 0 eV": 0.75, "0 to 0.3 eV": 0.66, "0 to 1.5 eV": 1.08}, "shares_at_the_fermi_level_percent": {"Y 4d": 77, "Rh 4d": 3, "Cu 3d": 2, "the rest": 18}, "states_at_the_fermi_level_per_eV_per_atom_of_its_element": {"Y 4d": 0.72, "Rh 4d": 0.24, "Cu 3d": 0.065}}, "structure": {"cell": {"a": 17.381, "b": 5.133, "c": 6.675, "beta": 107.05}, "sites": [["Y", "4i", 0.0896, 0, 0.4392], ["Y", "4i", 0.168, 0, 0.9777], ["Y", "4i", 0.3017, 0, 0.6723], ["Y", "4i", 0.4657, 0, 0.2063], ["Rh", "2a", 0, 0, 0], ["Cu", "4i", 0.3155, 0, 0.275]], "relaxed_in": "r²SCAN", "starting_structure": "a calculated one from the Alexandria database"}, "ground_state": {"method": "r²SCAN", "program": "our DFT code", "energy_above_hull_meV_per_atom": 42, "magnetic_order": "ferromagnetic", "kind_of_order_is_decided_in_this_method": false}, "notes_on_the_results": {"notes": ["Within 1.5 eV of the Fermi level the density of states, per eV and atom and averaged over about 0.1 eV, is highest (1.48) at +1.15 eV. Within 1.5 eV of the Fermi level it is lowest (0.43) at −1.40 eV.", "The remaining notes are on the crystal's structure and ground state.", "The magnetic order is undecided, since a rougher run with opposed spins, which are slight within the atomic spheres, ended near or below parallel spins and wasn't followed up. DFT often gives a metal weak moments that the real one lacks, so this one's may not be real."]}, "run_times": {"this_property": ["Our DFT code, r²SCAN single point with density of states (11 atoms, 294 k-points, 2,156-point k-mesh for the density of states, spin-polarised): 6.0 min on 16 vCPUs (Intel Xeon)."]}}